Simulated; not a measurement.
{"formula": "Rb2KYF6", "space_group": "Fm-3m", "property": "dielectric response", "method": {"name": "r²SCAN perturbation theory, at 0 K", "program": "dft", "known_error": "In our tests against measurements, in r²SCAN, electronic permittivities of main-group and closed-shell compounds were typically 4% too high (65 crystals)."}, "notes": ["The indices and the reflectance, at normal incidence, hold well below the gap and above the vibrations, and the polarisability is by Clausius and Mossotti's relation.", "Tensors have x along a and y in the plane of a and b, and a Born tensor is that of the atom at its site's listed position, with a row for each direction of the field.", "The listed frequencies are harmonic, at Γ and transverse, with each degenerate set given once, and a negative one is imaginary. Stability away from Γ wasn't calculated.", "The remaining notes are on the crystal's structure and ground state.", "The gap of a halide in r²SCAN is typically 25 to 35% too narrow, by our tests."], "caution": "The crystal's structure or ground state is in some doubt; see the notes after the results.", "values": {"static_permittivity": null, "electronic_permittivity": 1.98, "ionic_permittivity": null, "refractive_index": 1.41, "principal_refractive_indices": [1.407, 1.407, 1.407], "birefringence": 0.0, "reflectance_below_the_gap": 0.029, "electronic_polarisability_Å3_per_formula_unit": 11.9, "static_permittivity_tensor": null, "electronic_permittivity_tensor": [[1.98, 0, 0], [0, 1.98, 0], [0, 0, 1.98]], "born_charges_e": [{"site": "Rb", "mean": 1.2}, {"site": "K", "mean": 1.21}, {"site": "Y", "mean": 3.33}, {"site": "F", "mean": -1.16, "tensor": [[-1.68, 0, 0], [0, -0.9, 0], [0, 0, -0.9]]}], "infrared_active_frequencies_cm-1": [-31, 142, 217, 430], "permittivity_that_each_adds": null, "other_optical_frequencies_cm-1": [-92, 6, 40, 178, 414, 506], "highest_polar_longitudinal_frequency_cm-1": 494}, "structure": {"cell": {"a": 9.317}, "sites": [["Rb", "8c", 0.25, 0.25, 0.25], ["K", "4a", 0, 0, 0], ["Y", "4b", 0.5, 0.5, 0.5], ["F", "24e", 0.2685, 0, 0]], "relaxed_in": "r²SCAN", "starting_structure": "a calculated one from the Materials Cloud three-dimensional crystals database, as copied in the data set Massive Atomic Diversity"}, "ground_state": {"method": "r²SCAN", "program": "dft", "energy_above_hull_meV_per_atom": 37, "magnetic_order": "none"}, "notes_on_the_results": {"notes": ["The static permittivity is too unsure to count as a result. A vibration at Γ is imaginary, at 92i cm⁻¹, so in r²SCAN the crystal would distort, unless zero-point motion or heat holds it. The ions' response holds only at a minimum. Moving the atoms along the vibration at 92i cm⁻¹ would lower the space group to I4/m, R-3 or C2/m, or further, depending on how its components are combined. From the electrons and the real vibrations alone, the static permittivity would be 3.79. That leaves out a polar vibration that came out imaginary or at zero, so a real crystal's value may be far higher for a field along that vibration's dipole.", "The lowest optical vibration's kinetic energy is 100% F, and the highest one's 100% F.", "The structure's symmetry forbids piezoelectricity.", "The remaining notes are on the crystal's structure and ground state.", "Another structure of this formula, one from the Materials Project in space group P2_1/c, lies 31 meV per atom below the crystal."]}, "run_times": {"this_property": ["r²SCAN DFPT Γ-point phonons, permittivity and Born charges with their ground state (10 atoms, 4×4×4 k-mesh, further k-points of its own for the field's response): 25 s on 16 vCPUs (Intel Xeon)."]}}